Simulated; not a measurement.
{"formula": "Hf3Mn2Co7", "space_group": "R-3m", "property": "orbital make-up of the electronic states", "method": {"name": "r²SCAN, with Löwdin's projections of the states", "program": "our DFT code", "known_error": "In our tests on 61 crystals, our DFT code and VASP agreed within 0.05 eV on a centre and 1 point on a share nine times in ten, but another choice of orbitals often changes a share by 10 to 60% of itself, and typically moves a centre by 0.1 eV, or by 0.3 for an early metal's d and 0.7 for a metal's p."}, "notes": ["Our DFT code projects the states on free atoms' orbitals, made orthogonal by Löwdin's method, and our own script averages over energy, so counts and shares are approximate.", "A shell's centre is the mean energy of the middle 80% of its filled states, over all its element's atoms, and its marks are the means around their 10% and 90% points. Its count includes its share of the bonds, so a formally empty shell has one too.", "Energies are from the Fermi level, and states are counted down to −12 eV, or −17 for Hf 5d. A shell may have gaps between its marks, so its centre is a mean and needn't be a level. Weight in a distant band can pull a mark far out, and the centre too.", "Densities of states are of both spins, and are converged to about 5%, except beside narrow peaks and in dips. Those at the Fermi level are averaged over about 0.1 eV, so beside a steep edge they take in its tail.", "The rest of the states lies in shells that aren't named, such as most elements' outer s, or in no orbital, as between the atoms. Most metals' empty p shells aren't projected on, so their neighbours' counts and shares take in part of that weight.", "These states are calculated without spin–orbit coupling, which would split Hf 5d.", "The remaining notes are on the crystal's structure and ground state.", "r²SCAN puts the magnetic metals Cr, Fe and Co too low in energy beside many of their compounds, so one that has been made can seem unstable, most of all where that element is among its competing phases.", "r²SCAN can give a metal moments that are too large, or that the real one lacks, and can choose the wrong order."], "values": {"filled_shells": {"Hf 5d": {"electrons_per_atom": 3.2, "centre_eV": -2.73, "lower_mark_eV": -5.0, "upper_mark_eV": -0.7}, "Mn 3d": {"electrons_per_atom": 5.8, "centre_eV": -2.41, "lower_mark_eV": -4.3, "upper_mark_eV": -0.9}, "Co 3d": {"electrons_per_atom": 7.8, "centre_eV": -2.61, "lower_mark_eV": -4.4, "upper_mark_eV": -0.9}}, "states_at_the_fermi_level_per_eV_per_atom": 0.8, "mean_states_per_eV_per_atom_in_ranges_from_the_fermi_level": {"−1.5 to 0 eV": 0.97, "−0.3 to 0 eV": 0.76, "0 to 0.3 eV": 0.85, "0 to 1.5 eV": 0.99}, "shares_at_the_fermi_level_percent": {"Co 3d": 61, "Hf 5d": 20, "Mn 3d": 8, "the rest": 11}, "states_at_the_fermi_level_per_eV_per_atom_of_its_element": {"Hf 5d": 0.63, "Mn 3d": 0.38, "Co 3d": 0.84}}, "structure": {"cell": {"a": 4.915, "c": 23.311}, "sites": [["Hf", "3a", 0, 0, 0], ["Hf", "6c", 0, 0, 0.1414], ["Mn", "6c", 0, 0, 0.3339], ["Co", "3b", 0, 0, 0.5], ["Co", "18h", 0.1647, 0.8353, 0.2475]], "relaxed_in": "r²SCAN", "starting_structure": "a calculated one from the Alexandria database"}, "ground_state": {"method": "r²SCAN", "program": "our DFT code", "energy_above_hull_meV_per_atom": 100, "magnetic_order": "ferromagnetic"}, "notes_on_the_results": {"notes": ["Within 1.5 eV of the Fermi level the density of states, per eV and atom and averaged over about 0.1 eV, is highest (1.54) at the lower end of that range. Within 1.5 eV of the Fermi level it is lowest (0.61) at −0.55 eV."]}, "run_times": {"this_property": ["Our DFT code, r²SCAN single point with density of states (12 atoms, 9×9×9 k-mesh, 16×16×16 k-mesh for the density of states, spin-polarised): 2.0 min on 16 vCPUs (AMD EPYC)."]}}